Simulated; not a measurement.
{"formula": "CuInZrSe3", "space_group": "Cmcm", "property": "point defect", "of": {"defect": "Mg on Cu's site"}, "method": {"name": "r²SCAN supercell at one k-point, searched from several starting structures in PBEsol, corrected for its size, and set against HSE06's band edges", "program": "VASP 6.6.1, with our DFT code for the band edges and the permittivity, and pydefect 0.10.1 for the correction"}, "notes": ["Only the nearest neighbours are listed, so longer bonds may be left out.", "The remaining notes are on the crystal's structure and ground state.", "r²SCAN puts Cu's and Ag's filled d levels too high, so such a compound's gap is typically 0.6 to 1.1 eV too narrow, and can close."], "caution": "Some of these results are doubtful; see the notes after them.", "values": {"host_band_gap_eV": 0.79, "stable_charges": [1, 0], "transition_levels": [{"charges": "+1/0", "above_valence_band_eV": 0.79, "below_conduction_band_eV": 0.0, "kind": "shallow donor"}], "formation_energy_with_fermi_level_at_valence_band_top_eV": {"+1": 0.14, "0": 0.93}, "formation_energy_with_fermi_level_in_mid_gap_eV": 0.53, "growth_for_these_energies": {"favours_the_defect": "most", "chemical_potentials_from_elements_at_0_K_eV": {"Mg": -1.71, "Cu": 0.0}, "in_equilibrium_with": ["the phases into which the crystal would decompose, in its place", "elemental Cu", "solid InSe from the Materials Project", "solid Cu₇In₃ from the Materials Project", "solid MgSe from the Materials Project"]}}, "structure": {"cell": {"a": 3.845, "b": 14.425, "c": 10.137}, "sites": [["Cu", "4c", 0, 0.4647, 0.25], ["In", "4c", 0, 0.749, 0.25], ["Zr", "4a", 0, 0, 0], ["Se", "4c", 0, 0.0691, 0.25], ["Se", "8f", 0, 0.3716, 0.0532]], "relaxed_in": "r²SCAN", "starting_structure": "a calculated one from the Alexandria database"}, "ground_state": {"method": "r²SCAN", "program": "our DFT code", "energy_above_hull_meV_per_atom": 51, "magnetic_order": "none"}, "notes_on_the_results": {"notes": ["Charges from +1 to −1 were calculated, in a supercell of 60 atoms whose images lie 10.1 Å apart. There, at one mean-value k-point, away from Γ, VASP relaxed ten defect structures with PBEsol, and then, with r²SCAN, the best at each charge that the defect held. A relaxation stops, often at its first step in the second functional, once it is predicted to gain under 4 meV more in the first or 8 meV in the second, and that gain is counted. One that runs out of steps may have up to 50 meV left. The size correction (after Kumagai and Oba) uses a static permittivity of 40 to 75 by axis, from our DFT code's perturbation theory with r²SCAN. That functional gives this crystal a direct gap of only 0.44 eV, so the permittivity is a rough one, from a coarse k-mesh that avoids the points of high symmetry.", "Aligned by the mean electrostatic potential, HSE06's valence-band top lies 0.23 eV below r²SCAN's, and its conduction-band bottom 0.11 eV above r²SCAN's, whose gap is 0.44 eV with the supercell's settings. Unless it is said below, a deep level stays put while those edges move, so its depth changes by that edge's shift.", "The level (+1/0) is shallow: no deeper state of its electron was found by a search that began in PBEsol, and a hydrogen-like model with a calculated band mass of 0.51 free-electron masses binds it by under 0.01 eV.", "At a charge of +1, it has 4 Se at 2.45 to 2.50 Å, where Cu had 4 Se at 2.40 to 2.44 Å.", "These energies put the crystal 51 meV per atom above its competing phases of other formulas, so it is taken as level with them, which narrows the chemical potentials' range or fixes them.", "At a charge of −1 the extra electrons spread widely from each of the search's usual starting structures that settled in PBEsol, whose conduction band lies too low. So four distorted starting structures were relaxed again at a k-point where that band lies 0.36 eV higher. None gave a settled structure with those electrons localised in the gap. A DX centre isn't ruled out.", "No growth is in equilibrium with so unstable a crystal. Its own atoms' chemical potentials are on average 0.05 eV higher than those that are used, and one element's may be many times that, which would shift the formation energies, but not the levels."], "on_the_method": {"known_error": "Twenty donors' levels were 0.15 eV from measured ones on average, but the seven deeper than 0.1 eV were 0.4 off and the worst 1.4; formation energies were 0.5 eV off for Schottky and Frenkel pairs, nearly all in halides, and a like calculation of neutral oxygen vacancies was 0.8 eV off."}}, "run_times": {"this_property": ["Our DFT code, r²SCAN single point, 2 runs (12 atoms): 12 s (48 k-points) and 21 s (144 k-points) on 4 vCPUs (AMD EPYC).", "Our DFT code, HSE06 single point with band energies (12 atoms, 81 k-points, bands at 4 k-points): 4.2 min on 16 vCPUs (AMD EPYC).", "Our DFT code, HSE06 single point (12 atoms, 81 k-points): 1.8 min on 16 vCPUs (AMD EPYC).", "Our DFT code, r²SCAN single point with band energies (12 atoms, 80 k-points, bands at 4 k-points): 17 s on 4 vCPUs (AMD EPYC).", "Our DFT code, r²SCAN DFPT permittivity and Born charges with their ground state (12 atoms, 48 k-points): 4.4 min on 16 vCPUs (AMD EPYC).", "Our DFT code, r²SCAN DFPT Γ-point phonons with their ground state (12 atoms, 48 k-points): 22 min on 16 vCPUs (AMD EPYC).", "pydefect, finite-size charge corrections, 9 runs: 2 to 3 s each on 4 vCPUs (AMD EPYC), summing to 22 s.", "Its runs, timed or not, include those on the perfect crystal, and any on an element, but not those behind its hull of competing phases."]}}